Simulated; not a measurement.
{"formula": "AlAs", "space_group": "F-43m", "property": "point defect", "of": {"defect": "Mg on Al's site"}, "method": {"name": "HSE06 supercell at one k-point, with the atoms relaxed from where r²SCAN left them after a search in PBEsol, and corrected for its size, with r²SCAN's changes of energy in a larger supercell of 128 atoms", "program": "VASP 6.6.1, with our DFT code for the band gap and the permittivities, and pydefect 0.10.1 for the correction", "known_error": "Only two deep acceptors' levels were checked, which were 0.06 and 0.13 eV deeper than measured; it binds localised holes less deeply than our study in r²SCAN, by up to 2 eV in the widest gaps; those tests had no larger supercell and no relaxation in the hybrid."}, "notes": ["Charges from +1 to −1 were calculated, in a supercell of 54 atoms whose images lie 12.0 Å apart. There, at one mean-value k-point, away from Γ, VASP relaxed six defect structures with PBEsol, and then, with r²SCAN, the best at each charge that the defect held. A relaxation stops, often at its first step in the second functional, once it is predicted to gain under 4 meV more in the first or 8 meV in the second, and that gain is counted. One that runs out of steps may have up to 50 meV left. The size correction (after Kumagai and Oba) uses a static permittivity of 10.2.", "Only the nearest neighbours are listed, so longer bonds may be left out.", "The remaining notes are on the crystal's structure and ground state.", "The gap in r²SCAN is typically 20 to 30% too narrow, by our tests."], "caution": "Some of these results are doubtful; see the notes after them.", "values": {"host_band_gap_eV": 2.09, "stable_charges": [0, -1], "further_charges_may_be_stable": true, "transition_levels": [{"charges": "0/-1", "above_valence_band_eV": null, "below_conduction_band_eV": null}]}, "structure": {"cell": {"a": 5.678}, "sites": [["Al", "4a", 0, 0, 0], ["As", "4c", 0.25, 0.25, 0.25]], "relaxed_in": "r²SCAN", "starting_structure": "a measured one from the Crystallography Open Database"}, "ground_state": {"method": "r²SCAN", "program": "our DFT code", "energy_above_hull_meV_per_atom": 0, "magnetic_order": "none"}, "notes_on_the_results": {"notes": ["VASP then relaxed the perfect cell and two of the defect's structures in HSE06, on the same lattice. The perfect cell's atoms hardly moved. The valence-band top is the perfect cell's highest level, moved by r²SCAN's step from its k-point to the true top, and the gap of 2.1 eV is HSE06's by our DFT code.", "With r²SCAN, VASP also relaxed the states that are stable or nearly so in a larger supercell, of 128 atoms whose images lie 16.1 Å apart, and corrected them likewise. That changed their energies by +0.12 eV at 0 and −0.04 eV at −1. HSE06 wasn't run in that cell, and its energies at those charges are given the same changes. A still larger cell might move a level by up to as much again, either way.", "As the Fermi level rises through the gap, the defect's charge goes from 0 to −1. (0/−1) isn't settled: at a charge of 0, the study in r²SCAN, with self-interaction taken out, traps its hole, and the hybrid binds it less than that study does, and by under 0.6 eV if at all, starting from a structure from that study. It isn't known whether the defect can turn positive.", "Counting from the valence-band top, the study from r²SCAN's energies, in the same gap, has (0/−1) at 0.31 eV. That study's energy at a charge of 0 isn't plain r²SCAN's, whose self-interaction tends to spread a carrier. The trapped hole's energy is taken from its orbital, as calculated in the same structure without that carrier.", "At a charge of −1, it has 4 As at 2.53 Å, where Al had 4 As at 2.46 Å.", "The defect's own relaxation in HSE06 gained 0.00 eV at −1. With self-interaction taken out, the study in r²SCAN traps a hole 0.31 eV from the valence-band top, at a charge of 0. Methods can differ by half an eV or more on such a carrier, even on one structure.", "These further numbers aren't settled. A state at a charge of 0 isn't counted, since a carrier is bound less than in r²SCAN with its self-interaction taken out. If it is counted, then by HSE06's own states, at 0 and −1, (0/−1) lies 0.20 eV above the valence-band top. The energy of so spread a hole depends on the cell. At its one k-point, the perfect crystal's highest filled level lies 0.07 eV below the valence-band top, and the hole gains up to 0.11 eV by exchange with itself.", "No starting structure put a second hole into the first one's distortion, so a state with two may lie lower than any here, which would deepen its level or add one."]}, "run_times": {"this_property": ["Our DFT code, r²SCAN single point (2 atoms, 6×6×6 k-mesh): 4 s on 4 vCPUs (AMD EPYC).", "Our DFT code, HSE06 single point with band energies (2 atoms, 6×6×6 k-mesh, bands at 1 k-point): 5 s on 16 vCPUs (AMD EPYC).", "Our DFT code, r²SCAN single point with band energies (2 atoms, 7×7×7 k-mesh, bands at 4 k-points): 5 s on 4 vCPUs (AMD EPYC).", "Our DFT code, r²SCAN DFPT Γ-point phonons, permittivity and Born charges with their ground state (2 atoms, 7×7×7 k-mesh, 7×7×7 k-mesh for the density and further k-points of its own for the field's response): 6 s on 4 vCPUs (AMD EPYC).", "pydefect, finite-size charge corrections, 11 runs: 2 s each on 4 vCPUs (Intel Xeon), summing to 22 s.", "Its runs, timed or not, include those on the perfect crystal, and the semilocal search for the defect's structures."]}}